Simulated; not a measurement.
{"formula": "Sr3Co2Ga3", "space_group": "C2/m", "property": "Bader charges", "method": {"name": "r²SCAN, with Bader's analysis of the density", "program": "our DFT code", "known_error": "In our tests on over 100 crystals, our DFT code's and VASP's mean charges of an element differed by 0.01 e in the median, and by about 0.3 e at most, in perchlorates, where our DFT code's match a calculation with all the electrons."}, "notes": ["Sites are numbered by element in the order of the structure's list, and are given only where an element's atoms differ by 0.05 e or more.", "A Bader charge is not an oxidation state: in a salt it's usually smaller, and in an alloy it also counts how the atoms share the space.", "Our own script averages the atoms' charges, and gives any maximum of the density on a bond between two like atoms of a non-metal or metalloid to those atoms.", "Electrons between the atoms, as in an electride, count as an atom's unless the density has a maximum there.", "The remaining notes are on the crystal's structure and ground state.", "r²SCAN puts the magnetic metals Cr, Fe and Co too low in energy beside many of their compounds, so one that has been made can seem unstable, most of all where that element is among its competing phases.", "r²SCAN can give a metal moments that are too large, or that the real one lacks, and can choose the wrong order."], "structure": {"cell": {"a": 17.95, "b": 3.968, "c": 5.606, "beta": 99.12}, "sites": [["Sr", "2a", 0, 0, 0], ["Sr", "4i", 0.1536, 0, 0.5599], ["Co", "4i", 0.2258, 0, 0.061], ["Ga", "2d", 0, 0.5, 0.5], ["Ga", "4i", 0.351, 0, 0.9325]], "relaxed_in": "r²SCAN", "starting_structure": "a calculated one from the Alexandria database"}, "values": {"mean_charges_e": {"Sr": 1.3, "Co": -0.6, "Ga": -0.9}, "charges_of_unlike_sites_e": {"Ga1": -1.24, "Ga2": -0.73}, "mean_basin_volumes_Å3": {"Sr": 21.0, "Co": 19.7, "Ga": 31.6}}, "ground_state": {"method": "r²SCAN", "program": "our DFT code", "energy_above_hull_meV_per_atom": 162, "magnetic_order": "antiferromagnetic"}, "run_times": {"this_property": ["Our DFT code, r²SCAN single point with Bader charges (16 atoms, 256 k-points, spin-polarised): 3.0 min on 16 vCPUs (Intel Xeon)."]}}